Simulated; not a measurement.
{"material": "C2/m TaSb₂(10-1) on P4/mmm MnIr(110)", "family": "joints between two conductors", "design": {"substrate": "MnIr", "film": "TaSb2", "fit": 1}, "method": "One abrupt interface between two stoichiometric slabs in vacuum, at 0 K, with the film strained to the substrate. Indices are on the axes of each space group's standard setting. Each crystal was relaxed beforehand in r²SCAN+rVV10 in VASP. The learned potential PET-MAD ranked its faces and endings, and with D3 chose the arrangement, and but for magnetic metals and some other magnets set the film's thinning and inner displacements and each slab's far face, which DFT holds as they are. r²SCAN+rVV10 in our DFT code (PAW, 480 eV, dipole correction) relaxed up to 6 Å on each side of the interface, and the same atoms of each slab alone, for up to three pairs of endings. The values are those of the pair with the highest work of separation less the cost of its two cuts, which is the potential's less what the bare slabs gain in DFT.", "check_against_measurements": {"summary": "The works were compared with published values for 30 pairs. The 6 pairs of solid elements, whose values rest on estimated surface energies, were 0.27 J/m² off (root mean square), but the 24 of a metal on a carbide, nitride or boride, mostly measured as liquid drops and then raised by 28% (the median by which the solid metals' calculated surface energies exceed their liquids' measured surface tensions), were 1.3 J/m² too high on average, and their differences hardly beat predicting none (1.15 against 1.26 J/m²). The work functions of 41 faces, nearly all of elements, were 0.31 eV off, and 0.11 eV too low on average. Works between other compounds, and the distance, are unchecked. About a fifth of the library was added after this comparison: most of its magnets, ordered alloys and semimetals, every crystal of over 24 atoms, and those with Pr, Nd or a noble gas.", "properties": {"work of separation": {"bar": "missed, with an error in a change of 1.18 J/m², against a bar of 0.45 and 1.44 for predicting no change", "least_change_taken_as_resolved": "1.45 J/m²"}, "contact potential": {"bar": "missed, with an error in a change of 0.41 eV, against a bar of 0.30 and 0.82 for predicting no change", "least_change_taken_as_resolved": "0.45 eV"}}}, "warnings": ["r²SCAN often makes a magnetic metal's moments too large, as it may MnIr's.", "Nothing tests how far the two crystals would react in time, or whether this interface could be grown. Other faces, endings or oxygen contents can give very different values."], "caution": "Some of these results are doubtful; see the notes after them.", "substrate": {"formula": "MnIr", "space_group": "P4/mmm", "lattice_lengths_A": [2.728, 2.728, 3.598], "face": "(110)", "cells_in_the_ending": 1, "outer_planes_before_relaxing": "MnIr, MnIr at 1.9 Å", "on_the_relaxed_bare_face": "each element's outermost atom lies at a depth of 0.0 Å for Mn and 0.1 Å for Ir", "bare_work_function_eV": 4.88}, "film": {"formula": "TaSb2", "space_group": "C2/m", "lattice_lengths_A": [10.245, 3.672, 8.328], "face": "(10-1)", "cells_in_the_ending": 1, "outer_planes_before_relaxing": "Sb, Sb at 0.7 Å, Ta at 1.3 Å, Ta at 1.9 Å", "on_the_relaxed_bare_face": "each element's outermost atom lies at a depth of 0.0 Å for Sb and 1.4 Å for Ta", "note": "The lattice lengths are the unstrained crystal's, and the bare levels the strained film's.", "bare_work_function_eV": 4.85}, "fit": "2 cells of TaSb₂(10-1) on 5 of MnIr(110), with [010] along [001], in 69.4 Å² and 96 atoms; the film is strained by +2.9% and −2.0% in the plane and −0.1% along its normal", "values": {"work_of_separation_J_per_m2": 2.54, "shortest_distance_across_A": 2.59, "contact_potential_eV": -0.03}, "standard_errors": {}, "definitions": {"work_of_separation_J_per_m2": "The energy to part the interface into two relaxed slabs, with the film still strained.", "shortest_distance_across_A": "The shortest distance between an atom of the substrate and one of the film.", "contact_potential_eV": "The film's work function less the substrate's, on the bare faces that join."}, "search": ["the learned potential PET-MAD, with D3's dispersion, relaxed 32 placings, and has a work of separation of 2.79 J/m² for this one", "MnIr ends, before relaxing and in one cell of its face, in MnIr, MnIr at 1.9 Å", "TaSb₂ ends, before relaxing and in one cell of its face, in Sb, Sb at 0.7 Å, Ta at 1.3 Å, Ta at 1.9 Å", "MnIr's (110) is (100) on the fcc-like axes that are often used for it", "the potential has no spin, and was given V in place of Mn", "in the search, magnetic MnIr kept its bulk's structure throughout"], "other_endings": [], "bonding": "shortest distance across 2.59 Å (Sb–Ir, the film's atom first); contacts within 1.17 times their covalent radii and 0.7 Å of both atoms' shortest: Sb–Ir 10.1 per nm² at 2.59–3.09 Å, Ta–Ir 5.8 per nm² at 2.67–2.80 Å, Sb–Mn 11.5 per nm² at 2.69–2.90 Å, Ta–Mn 5.8 per nm² at 2.72–3.24 Å", "magnetism": ["bulk MnIr is antiferromagnetic, with 3.4 µB on Mn, which came lowest from 6 collinear starts in VASP's r²SCAN before it was relaxed, by 252 meV for each magnetic atom; longer and non-collinear orders weren't tried, and the real crystal's may differ", "in our DFT code's spheres, which differ from VASP's, its magnetic atoms nearest the interface have 3.4 to 3.9 µB on Mn, against 3.9 µB on Mn at the bare face; inside the slab they have 3.3 to 3.4 µB on Mn", "MnIr's cells are counted as magnetic ones, and its slab's moments needn't cancel", "with spins started as in the bulk, the joined cell has 0.1 µB, and its parts 0.4"], "moments_of_the_structures_atoms_bohr_magnetons": [0.09, -3.86, 3.51, 0.1, 0.01, -3.35, 3.41, -0.02, -0.08, -3.43, 3.39, -0.0, 0.09, -3.86, 3.51, 0.11, 0.02, -3.34, 3.34, 0.0, -0.08, -3.4, 3.92, 0.08, 0.09, -3.86, 3.51, 0.12, 0.02, -3.35, 3.39, -0.05, -0.07, -3.46, 3.4, -0.02, 0.09, -3.86, 3.51, 0.12, 0.02, -3.38, 3.42, -0.0, -0.06, -3.48, 3.48, 0.09, 0.09, -3.86, 3.52, 0.13, 0.03, -3.37, 3.47, -0.02, 0.02, -3.52, 3.54, 0.07, -0.0, 0.0, 0.04, 0.03, 0.0, -0.0, -0.0, -0.0, -0.0, -0.02, 0.0, -0.0, -0.01, -0.0, 0.07, -0.14, -0.02, -0.0, -0.0, 0.0, 0.05, 0.05, 0.0, -0.01, -0.0, -0.0, -0.0, 0.01, -0.0, 0.01, 0.0, -0.01, 0.09, -0.38, -0.01, -0.02], "structure": {"cell_A": [[3.598, 0.0, 0.0], [0.0, 19.292, 0.0], [0.0, 0.0, 35.84]], "symbols": "Ir Mn Mn Ir Ir Mn Mn Ir Ir Mn Mn Ir Ir Mn Mn Ir Ir Mn Mn Ir Ir Mn Mn Ir Ir Mn Mn Ir Ir Mn Mn Ir Ir Mn Mn Ir Ir Mn Mn Ir Ir Mn Mn Ir Ir Mn Mn Ir Ir Mn Mn Ir Ir Mn Mn Ir Ir Mn Mn Ir Sb Sb Ta Ta Sb Sb Sb Sb Ta Ta Sb Sb Sb Sb Ta Ta Sb Sb Sb Sb Ta Ta Sb Sb Sb Sb Ta Ta Sb Sb Sb Sb Ta Ta Sb Sb", "substrate_atoms": 60, "positions_from_the_learned_potential_A": [[1.8, 0.0, 6.73], [0.0, 1.93, 6.73], [0.0, 0.0, 8.66], [1.8, 1.93, 8.66], [1.8, 0.0, 10.59], [0.0, 1.93, 10.59], [0.0, 0.0, 12.52], [1.8, 1.93, 12.52], [1.8, 0.0, 14.45], [0.0, 1.93, 14.45], [0.0, 0.0, 16.38], [1.8, 1.93, 16.38], [1.8, 3.86, 6.73], [0.0, 5.79, 6.73], [0.0, 3.86, 8.66], [1.8, 5.79, 8.66], [1.8, 3.86, 10.59], [0.0, 5.79, 10.59], [0.0, 3.86, 12.52], [1.8, 5.79, 12.52], [1.8, 3.86, 14.45], [0.0, 5.79, 14.45], [0.0, 3.86, 16.38], [1.8, 5.79, 16.38], [1.8, 7.72, 6.73], [0.0, 9.65, 6.73], [0.0, 7.72, 8.66], [1.8, 9.65, 8.66], [1.8, 7.72, 10.59], [0.0, 9.65, 10.59], [0.0, 7.72, 12.52], [1.8, 9.65, 12.52], [1.8, 7.72, 14.45], [0.0, 9.65, 14.45], [0.0, 7.72, 16.38], [1.8, 9.65, 16.38], [1.8, 11.58, 6.73], [0.0, 13.5, 6.73], [0.0, 11.58, 8.66], [1.8, 13.5, 8.66], [1.8, 11.58, 10.59], [0.0, 13.5, 10.59], [0.0, 11.58, 12.52], [1.8, 13.5, 12.52], [1.8, 11.58, 14.45], [0.0, 13.5, 14.45], [0.0, 11.58, 16.38], [1.8, 13.5, 16.38], [1.8, 15.43, 6.73], [0.0, 17.36, 6.73], [0.0, 15.43, 8.66], [1.8, 17.36, 8.66], [1.8, 15.43, 10.59], [0.0, 17.36, 10.59], [0.0, 15.43, 12.52], [1.8, 17.36, 12.52], [1.8, 15.43, 14.45], [0.0, 17.36, 14.45], [0.0, 15.43, 16.38], [1.8, 17.36, 16.38], [1.8, 4.71, 29.11], [1.8, 0.86, 28.6], [0.0, 2.85, 27.66], [0.0, 5.89, 27.12], [1.8, 17.83, 26.84], [1.8, 4.11, 25.81], [0.0, 1.35, 25.23], [0.0, 7.01, 24.51], [1.8, 18.78, 23.93], [1.8, 2.64, 23.27], [0.0, 4.77, 22.72], [0.0, 0.81, 22.04], [1.8, 17.37, 21.31], [1.8, 3.61, 20.35], [3.6, 5.89, 20.16], [3.6, 17.72, 18.5], [1.79, 0.68, 18.65], [1.8, 7.3, 18.5], [1.8, 14.36, 29.11], [1.8, 10.51, 28.6], [0.0, 12.5, 27.66], [0.0, 15.53, 27.12], [1.8, 8.19, 26.84], [1.8, 13.75, 25.81], [0.0, 11.0, 25.23], [0.0, 16.66, 24.51], [1.8, 9.14, 23.93], [1.8, 12.19, 23.32], [0.0, 14.37, 22.92], [3.6, 10.33, 21.86], [1.79, 7.47, 21.65], [1.8, 13.28, 20.74], [3.6, 15.46, 20.36], [0.0, 9.5, 18.5], [1.8, 11.67, 18.45], [1.8, 15.37, 18.3]], "relaxed_positions_A": [[1.8, 0.0, 6.73], [0.0, 1.93, 6.73], [0.0, 0.0, 8.66], [1.8, 1.93, 8.66], [1.8, 0.0, 10.59], [0.0, 1.93, 10.59], [0.0, 0.0, 12.52], [1.8, 1.92, 12.5], [1.8, -0.01, 14.5], [-0.0, 1.94, 14.41], [0.0, 0.13, 16.43], [1.8, 2.0, 16.28], [1.8, 3.86, 6.73], [0.0, 5.79, 6.73], [0.0, 3.86, 8.66], [1.8, 5.79, 8.66], [1.8, 3.86, 10.59], [0.0, 5.79, 10.59], [0.0, 3.86, 12.52], [1.8, 5.8, 12.5], [1.8, 3.87, 14.44], [0.0, 5.78, 14.45], [0.0, 3.86, 16.5], [1.8, 5.78, 16.34], [1.8, 7.72, 6.73], [0.0, 9.65, 6.73], [0.0, 7.72, 8.66], [1.8, 9.65, 8.66], [1.8, 7.72, 10.59], [0.0, 9.65, 10.59], [0.0, 7.71, 12.5], [1.8, 9.64, 12.5], [1.8, 7.72, 14.45], [0.0, 9.63, 14.41], [0.0, 7.7, 16.34], [1.8, 9.58, 16.42], [1.8, 11.58, 6.73], [0.0, 13.5, 6.73], [0.0, 11.58, 8.66], [1.8, 13.5, 8.66], [1.8, 11.58, 10.59], [0.0, 13.5, 10.59], [0.0, 11.57, 12.52], [1.8, 13.5, 12.53], [1.8, 11.53, 14.48], [0.0, 13.48, 14.46], [0.0, 11.51, 16.35], [1.8, 13.47, 16.38], [1.8, 15.43, 6.73], [0.0, 17.36, 6.73], [0.0, 15.43, 8.66], [1.8, 17.36, 8.66], [1.8, 15.43, 10.59], [0.0, 17.36, 10.59], [0.0, 15.44, 12.52], [1.8, 17.37, 12.53], [1.8, 15.45, 14.47], [0.0, 17.39, 14.46], [0.0, 15.46, 16.26], [1.8, 17.48, 16.6], [1.8, 4.71, 29.15], [1.8, 0.85, 28.64], [0.0, 2.84, 27.7], [0.0, 5.88, 27.17], [1.8, 17.83, 26.89], [1.8, 4.1, 25.85], [0.0, 1.34, 25.27], [0.0, 7.0, 24.56], [1.8, 18.77, 23.98], [1.8, 2.6, 23.33], [0.0, 4.72, 22.74], [0.0, 0.76, 22.03], [1.8, 17.35, 21.32], [1.8, 3.6, 20.39], [3.6, 5.9, 20.18], [3.6, 17.74, 18.56], [1.8, 0.82, 18.59], [1.8, 7.28, 18.47], [1.8, 14.35, 29.15], [1.8, 10.5, 28.64], [0.0, 12.49, 27.7], [0.0, 15.52, 27.17], [1.8, 8.18, 26.89], [1.8, 13.74, 25.85], [0.0, 10.99, 25.27], [0.0, 16.65, 24.56], [1.8, 9.13, 23.98], [1.8, 12.18, 23.36], [0.0, 14.36, 22.93], [3.6, 10.33, 21.92], [1.8, 7.44, 21.66], [1.8, 13.28, 20.76], [3.6, 15.46, 20.35], [0.0, 9.47, 18.57], [1.8, 11.65, 18.42], [1.8, 15.32, 18.26]], "largest_force_eV_per_A": 0.066}, "notes_on_the_results": {"warnings": ["TaSb₂ has few states at its Fermi level, which its faces, strain or doping can therefore move, and it's calculated without spin–orbit coupling.", "The joined cell has rearranged, moving an atom of Sb in TaSb₂ by 1.3 Å, and another search could end elsewhere."]}, "run_times": ["structure search with the learned potential PET-MAD and D3 (96 atoms): 127 s on 16 vCPUs (AMD EPYC).", "r²SCAN+rVV10 relaxation of a slab in our DFT code, 3 runs (36 to 96 atoms): 77 to 3,914 s each on 16 vCPUs (AMD EPYC, Intel Xeon).", "r²SCAN+rVV10 single point of a slab in our DFT code (96 atoms): 529 s on 60 vCPUs (AMD EPYC).", "r²SCAN+rVV10 single point of a slab in our DFT code, 2 runs (36 to 60 atoms): 38 to 211 s each on 16 vCPUs (AMD EPYC, Intel Xeon)."]}